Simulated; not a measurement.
{"formula": "ScNi2In", "space_group": "Fm-3m", "property": "orbital make-up of the electronic states", "method": {"name": "r²SCAN, with Löwdin's projections of the states", "program": "our DFT code", "known_error": "In our tests on 61 crystals, our DFT code and VASP agreed within 0.05 eV on a centre and 1 point on a share nine times in ten, but another choice of orbitals often changes a share by 10 to 60% of itself, and typically moves a centre by 0.1 eV, or by 0.3 for an early metal's d and 0.7 for a metal's p."}, "notes": ["Our DFT code projects the states on free atoms' orbitals, made orthogonal by Löwdin's method, and our own script averages over energy, so counts and shares are approximate.", "A shell's centre is the mean energy of the middle 80% of its filled states, over all its element's atoms, and its marks are the means around their 10% and 90% points. Its count includes its share of the bonds, so a formally empty shell has one too.", "Energies are from the Fermi level, and states are counted down to −12 eV, or −17 for Sc 3d, In 5s and In 5p. A shell may have gaps between its marks, so its centre is a mean and needn't be a level. Weight in a distant band can pull a mark far out, and the centre too.", "Densities of states are of both spins, and are converged to about 5%, except beside narrow peaks and in dips. Those at the Fermi level are averaged over about 0.1 eV, so beside a steep edge they take in its tail.", "The rest of the states lies in shells that aren't named, such as most elements' outer s, or in no orbital, as between the atoms. Most metals' empty p shells aren't projected on, so their neighbours' counts and shares take in part of that weight.", "The d shell of Sc is wide enough to take in part of the neighbours' states, so its weight in the filled states and at the Fermi level can be too high.", "These states are calculated without spin–orbit coupling, which would split In 5p."], "structure": {"cell": {"a": 6.221}, "sites": [["Sc", "4a", 0, 0, 0], ["Ni", "8c", 0.25, 0.25, 0.25], ["In", "4b", 0.5, 0.5, 0.5]], "relaxed_in": "r²SCAN", "starting_structure": "a calculated one from the Materials Project"}, "values": {"filled_shells": {"Sc 3d": {"electrons_per_atom": 1.9, "centre_eV": -2.3, "lower_mark_eV": -5.2, "upper_mark_eV": -0.5}, "Ni 3d": {"electrons_per_atom": 8.9, "centre_eV": -1.82, "lower_mark_eV": -2.8, "upper_mark_eV": -0.9}, "In 5s": {"electrons_per_atom": 1.2, "centre_eV": -6.6, "lower_mark_eV": -8.2, "upper_mark_eV": -3.1}, "In 5p": {"electrons_per_atom": 2.7, "centre_eV": -3.08, "lower_mark_eV": -5.3, "upper_mark_eV": -0.7}}, "states_at_the_fermi_level_per_eV_per_atom": 0.58, "mean_states_per_eV_per_atom_in_ranges_from_the_fermi_level": {"−1.5 to 0 eV": 1.06, "−0.3 to 0 eV": 0.68, "0 to 0.3 eV": 0.55, "0 to 1.5 eV": 0.44}, "shares_at_the_fermi_level_percent": {"Ni 3d": 50, "Sc 3d": 22, "In 5p": 18, "In 5s": 2, "the rest": 8}, "states_at_the_fermi_level_per_eV_per_atom_of_its_element": {"Sc 3d": 0.51, "Ni 3d": 0.59, "In 5s": 0.041, "In 5p": 0.42}}, "ground_state": {"method": "r²SCAN", "program": "our DFT code", "energy_above_hull_meV_per_atom": 7, "magnetic_order": "none"}, "notes_on_the_results": {"notes": ["Within 1.5 eV of the Fermi level the density of states, per eV and atom and averaged over about 0.1 eV, is highest (3.87) at the lower end of that range. Within 1.5 eV of the Fermi level it is lowest (0.17) at −0.75 eV."]}, "run_times": {"this_property": ["Our DFT code, r²SCAN single point with density of states (4 atoms, 10×10×10 k-mesh, 18×18×18 k-mesh for the density of states): 8 s on 4 vCPUs (AMD EPYC)."]}}